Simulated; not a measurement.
{"formula": "NbFeSb", "space_group": "F-43m", "property": "relaxed structure and ground state", "method": {"name": "r²SCAN", "program": "VASP 6.6.1", "in_general": "The crystal is relaxed with density functional theory in VASP, a plane-wave PAW code, using r²SCAN, a meta-GGA functional, with spin. DFT starts from a learned potential's guess (PET-MAD or PET-OMat) where that lies near the starting structure, and from the starting structure too where the guess goes far. A few collinear magnetic orders are tried wherever a moment survives, and the relaxation keeps the starting symmetry unless such an order lowers it. All this is at 0 K, for perfectly ordered crystals, without zero-point energy, spin–orbit coupling, a Hubbard U or long-range dispersion forces. VASP gives the energies, forces and stresses, and our own optimiser moves the atoms and the cell, with the stress corrected for the finite cutoff.", "caveats": ["r²SCAN puts the magnetic metals Cr, Fe and Co too low in energy beside many of their compounds, so one that has been made can seem unstable, most of all where that element is among its competing phases. In our tests, the formation energies of CoSb, Co₂P, Zr₂Co, HfCo₂, FeGe, FeSi and Cr₃Si lay about 0.1 to 0.2 eV per atom above measured ones, but those of Pt's alloys with Cr or Fe (CrPt₃, FePt, FePt₃ and Fe₃Pt) lay about as far below."]}, "notes": ["r²SCAN puts the magnetic metals Cr, Fe and Co too low in energy beside many of their compounds, so one that has been made can seem unstable, most of all where that element is among its competing phases. In our tests, the formation energies of CoSb, Co₂P, Zr₂Co, HfCo₂, FeGe, FeSi and Cr₃Si lay about 0.1 to 0.2 eV per atom above measured ones, but those of Pt's alloys with Cr or Fe (CrPt₃, FePt, FePt₃ and Fe₃Pt) lay about as far below."], "structure": {"cell": {"a": 5.924}, "sites": [["Nb", "4a", 0, 0, 0], ["Fe", "4c", 0.25, 0.25, 0.25], ["Sb", "4b", 0.5, 0.5, 0.5]], "relaxed_in": "r²SCAN", "starting_structure": "a calculated one from the Materials Project", "before_relaxation": {"space_group": "F-43m", "cell": {"a": 5.941}, "sites": [["Nb", "4a", 0, 0, 0], ["Fe", "4c", 0.25, 0.25, 0.25], ["Sb", "4b", 0.5, 0.5, 0.5]]}}, "values": {"volume_Å3_per_atom": 17.33, "density_g_per_cm3": 8.64, "formation_energy_eV_per_atom": -0.252, "cohesive_energy_eV_per_atom": 4.78, "band_gap_eV": 0.74, "least_direct_gap_eV": 1.39, "magnetic_order": "none"}, "notes_on_the_results": {"notes": ["Relaxed NbFeSb: space group F-43m, 3 atoms in the primitive cell, 17.33 Å³ per atom, 8.64 g/cm³", "Neighbours: Nb has 4 Fe at 2.57 Å and 6 Sb at 2.96 Å. Fe has 4 Nb at 2.57 Å and 4 Sb at 2.57 Å. Sb has 4 Fe at 2.57 Å and 6 Nb at 2.96 Å.", "Formation energy: −0.252 eV per atom, from bcc Nb (space group Im-3m), ferromagnetic bcc Fe (space group Im-3m) and rhombohedral Sb (space group R-3m).", "Magnetism: no moments survive from a start with parallel spins.", "Band gap (r²SCAN): 0.74 eV, indirect, from L to X. The least direct gap is 1.39 eV, at X."]}, "run_times": {"this_calculation": ["VASP, r²SCAN single point, 2 runs (3 atoms): 56 s (5×5×5 k-mesh, spin-polarised, light settings) and 79 s (7×7×7 k-mesh) on 4 vCPUs (AMD EPYC).", "The learned potential PET-OMat, finite-difference Hessian to precondition DFT's relaxation (3 atoms): 8 s on 4 vCPUs (AMD EPYC).", "VASP, r²SCAN relaxation (3 atoms, 5×5×5 k-mesh, 2 steps): 81 s on 4 vCPUs (AMD EPYC).", "VASP, r²SCAN single point with band energies (3 atoms, 7×7×7 k-mesh, bands at 118 k-points): 2.4 min on 4 vCPUs (AMD EPYC).", "Together these used 24 vCPU-minutes."]}}